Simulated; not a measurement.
{"step": "AlF* → Al* + F*", "face": "RhAl(110)", "about": "Part of a network of reactions for the thermal atomic layer deposition of RhAl on itself. The slab was cut from the crystal at rev-vdW-DF2's lattice (a = 2.990 Å), and is 6.4 Å thick, with its lowest 50% of atoms held and Al and Rh outermost. In rev-vdW-DF2 it had the lowest surface energy of 8 endings of 5 low-index faces that aren't polar, each in its smallest cell, at chemical potentials midway between those of the film's equilibria with its two neighbouring solids. In rev-vdW-DF2's tests of this slab with Cl, CO and an adatom, a finer k-mesh than the energies' moved an energy of adsorption by up to 0.04 eV (2.3%), a wider cell (where the site was the same) by 0.009 eV (0.5%), and more held layers by 0.06 eV (3.7%), where the percentages are of those energies' mean size.", "method": "Plane-wave PAW DFT in our DFT code. rev-vdW-DF2 made the structures and vibrations, from starts that learned potentials proposed, and r²SCAN+rVV10, optB88-vdW and RPBE are single points on those structures. optB88-vdW is close kin to rev-vdW-DF2, so their agreement shows little, and RPBE has no dispersion, so it binds large fragments too weakly. A star marks what is adsorbed. Each fragment is alone in its cell on a clean face, where a film that grows is crowded and rough. Energies are electronic, with no zero-point energy unless they say so. The slab is Al32Rh32, with its lowest 32 atoms held, in a cell of 1.01 nm² by 22.5 Å, with a dipole correction. Its k-mesh is 2×2 shifted for structures and 3×3 for energies, which are extrapolated from a Gaussian smearing of 0.2 eV. Each energy had a search for lower electronic states. rev-vdW-DF2's also tested for a magnet, and the other methods have spin only where it found one. Wavenumbers are with the slab held still, so by the reduced mass the stretch of a bond to one of its atoms is too low, by up to about half where that atom is much the lighter. Reactants and products are each at their lowest found, and apart, from runs that aren't among those timed here. Free molecules and solids were relaxed in rev-vdW-DF2 too, in cells and meshes of their own, and each method has one cutoff for them and the slab. Atoms count as bonded within 1.22 times the sum of their covalent radii plus 0.1 Å, and hollows of different stacking aren't told apart.", "search": "The learned potential PET-MAD began 18 scans and 40 guesses with the bonds half made, and refined the lowest, which it also tried at 24 other places. Another learned potential climbed from 32 copies of the lowest tops. DFT tried 2 of the lowest paths, and a lower one may exist. Moves between sites and conformers are taken to be faster than the step. One calculator jumped between all these structures, which is the likely cause of any warning on its trajectory's energy.", "known_errors": ["Against 15 barriers of small molecules on Ru, Rh, Ir and NiAl, derived from measurements (three are those of functionals that match molecular beams, one of them RPBE), the mean absolute error was 0.41 eV (46% of the mean size) in rev-vdW-DF2, 0.50 (55%) in r²SCAN+rVV10, 0.35 (39%) in optB88-vdW and 0.16 (18%) in RPBE. On average rev-vdW-DF2 put the 7 from the gas 0.56 eV (77%) too low, the 5 splittings on the surface 0.29 eV (31%) too low and the 3 recombinations 0.28 eV (22%) too high. In rev-vdW-DF2, 29 differences between them of over 0.2 eV (0.87 on average) were 58% off, and 86% had the right sign. So rev-vdW-DF2 missed our pass mark (0.2 eV and 25%, with differences under 50% off and 85% right in sign). RPBE met it. Trends between faces are barely tested. No measured case had a halogen, a precursor or a large ligand, or was on Mo or a silicide.", "In all 26 whole reactions that were checked against tabulated enthalpies (of metal halides, carbonyls and RuO₄), all four methods put the way from the gaseous precursor to the film too far uphill, by a mean 1.6 to 1.9 eV a molecule (47% to 57% of the mean size). Their spread doesn't show this error, and how it's shared among the steps is unknown.", "A random 162 steps were searched again on PET-MAD alone, about three times as hard and from another seed. In rev-vdW-DF2 its top was over 0.1 eV lower (about 14% of a typical barrier) in 24, and that much higher in 11. Only 10 of the lower ones were converged saddles that lead to the products, and those were at most 0.5 eV lower.", "As a test of the program alone, VASP made r²SCAN+rVV10 single points on the same structures for 1099 steps of smaller fragments without spin. Its barriers differed from our DFT code's by a mean 0.004 eV (0.6% of their mean size), and by at most 0.03."], "outcome": "The top is a saddle that was converged on DFT's forces, with a negative curvature along its mode. DFT relaxations from its two sides gave the structures before and after it. Those could stop at 0.05 eV/Å, so either may be a shelf and no true minimum.", "top_above_the_reactants_eV": {"rev-vdW-DF2": 1.56, "r²SCAN+rVV10": 1.84, "optB88-vdW": 1.5, "RPBE": 1.73, "range": "0.34 eV, 21% of their mean size (0.34 eV without RPBE)"}, "top_above_the_free_molecule_eV": {"rev-vdW-DF2": -1.33, "r²SCAN+rVV10": -1.58, "optB88-vdW": -1.32, "RPBE": -0.87, "range": "0.71 eV, 56% of their mean size (0.26 eV without RPBE)", "signs": "agree"}, "reaction_energy_eV": {"rev-vdW-DF2": 1.41, "r²SCAN+rVV10": 1.53, "optB88-vdW": 1.36, "RPBE": 1.56, "range": "0.20 eV, 14% of their mean size (0.17 eV without RPBE)", "signs": "agree"}, "rates": {"about": "By transition-state theory, at kT/h over the highest in free energy of the top and the two sides, with no tunnelling, diffusion or count of equivalent paths. Where two fragments meet, a constant is per site, and is to be multiplied by both coverages. The adsorbate's atoms vibrate harmonically on a rigid slab, with imaginary modes and those under 50 cm⁻¹ raised to that, which understates the entropy of what is loosely bound.", "°C": [200, 300, 400], "forward": {"rev-vdW-DF2_zero_point_change_to_the_top_eV": -0.03, "rev-vdW-DF2_prefactor_over_the_top_at_300_°C_per_s": "2.3e+12", "log10_rate_constant_per_s": {"rev-vdW-DF2": [-4.0, -1.1, 0.9], "r²SCAN+rVV10": [-7.0, -3.6, -1.2], "optB88-vdW": [-3.3, -0.5, 1.4], "RPBE": [-5.8, -2.6, -0.3], "range": [3.7, 3.1, 2.6], "range_without_RPBE": [3.7, 3.1, 2.6]}}, "backward": {"rev-vdW-DF2_zero_point_change_to_the_top_eV": -0.01, "rev-vdW-DF2_prefactor_over_the_top_at_300_°C_per_s": "1.6e+12", "log10_rate_constant_per_s": {"rev-vdW-DF2": [10.7, 11.0, 11.2], "r²SCAN+rVV10": [9.0, 9.6, 10.0], "optB88-vdW": [10.9, 11.1, 11.3], "RPBE": [10.5, 10.8, 11.0], "range": [1.9, 1.5, 1.3], "range_without_RPBE": [1.9, 1.5, 1.3]}}, "from_the_gas": {"about": "Of an ideal gas that is trapped at every collision, and then either leaves or takes this step, on 15 sites a nm².", "collisions_per_site_and_s_at_10_Pa": [12000.0, 11000.0, 10000.0], "log10_chance_per_collision": {"rev-vdW-DF2": [0.0, 0.0, 0.0], "r²SCAN+rVV10": [0.0, 0.0, 0.0], "optB88-vdW": [0.0, 0.0, 0.0], "RPBE": [0.0, 0.0, 0.0], "range": [0.0, 0.0, 0.0], "range_without_RPBE": [0.0, 0.0, 0.0]}}}, "in_rev-vdW-DF2": {"apart": {"AlF*": "Al to 2 Al and 2 Rh", "Al*": "Al to 2 Al and 2 Rh", "F*": "F to 1 Al"}, "along_the_path": {"before": {"eV_against_the_top_on_the_structures_mesh": -1.52, "parting_Al1–F2_Å": 1.66, "bonded": "Al to 2 Al and 2 Rh"}, "top": {"eV_against_the_top_on_the_structures_mesh": 0.0, "parting_Al1–F2_Å": 2.39, "bonded": "Al to 2 Al and 2 Rh; F to 1 Al"}, "after": {"eV_against_the_top_on_the_structures_mesh": -0.18, "parting_Al1–F2_Å": 3.83, "bonded": "Al to 2 Al and 2 Rh; F to 1 Al"}}, "at_the_top": {"bonds_to_the_slab_Å": {"Al1–Rh(s)": [2.34, 2.55], "Al1–Al(s)": [2.77, 3.11], "F2–Al(s)": [1.8]}, "own_bonds_Å": {"Al1–F2": 2.39}, "bader_charge_e": 0.19, "bader_charges_e": {"Al1": 1.12, "F2": -0.93}, "work_function_eV": {"clean": 5.05, "with_it": 4.86}, "d_band_centre_of_the_bonded_atoms_when_clean_eV": -1.61, "largest_move_of_a_slab_atom_Å": 0.53, "wavenumbers_cm-1": "136i 112 116 168 295 397", "structure_Å": "Al1 0.00 0.00 1.77; F2 0.17 -2.36 2.15; Al(s) 1.80 -0.81 -0.17; Al(s) -1.82 1.74 -0.05; Rh(s) 0.81 1.60 -0.04; Rh(s) -0.95 -0.75 -0.23; Al(s) 0.02 -3.11 0.52"}}, "notes": ["No barrier was sought between the gas and its adsorbed state."], "run_times": ["a search for a fragment's poses with the learned potential PET-MAD (66 atoms): 79 s on 16 vCPUs (AMD EPYC).", "a search for a step's saddles with the learned potential PET-MAD (66 atoms): 284 s on 16 vCPUs (AMD EPYC).", "rev-vdW-DF2 search for a saddle and its ends in our DFT code, with the learned potential PET-MAD choosing the steps, 2 runs (66 atoms): 393 to 426 s each on 16 vCPUs (AMD EPYC).", "rev-vdW-DF2 relaxation of a slab in our DFT code (64 atoms): 21 s on 16 vCPUs (AMD EPYC).", "rev-vdW-DF2 single point on a slab in our DFT code, with a search for lower electronic states, 3 runs (64 to 66 atoms): 12 to 203 s each on 16 vCPUs (AMD EPYC).", "r²SCAN+rVV10 single point on a slab in our DFT code, with a search for lower electronic states, 2 runs (64 to 66 atoms): 55 to 70 s each on 16 vCPUs (AMD EPYC).", "optB88-vdW single point on a slab in our DFT code, with a search for lower electronic states, 2 runs (64 to 66 atoms): 19 to 26 s each on 16 vCPUs (AMD EPYC).", "RPBE single point on a slab in our DFT code, with a search for lower electronic states, 2 runs (64 to 66 atoms): 16 to 74 s each on 16 vCPUs (AMD EPYC).", "searches for saddles and their ends with a learned potential, and not DFT (66 atoms): 25 s on one shared H100.", "rev-vdW-DF2 force constants of an adsorbate by finite differences in our DFT code (66 atoms): 374 s on 16 vCPUs (Intel Xeon)."]}